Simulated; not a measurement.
{"formula": "La2Co2Al2C", "space_group": "C2/m", "property": "plasma frequency and Fermi velocity", "method": {"name": "r²SCAN", "program": "The DFT code and BoltzTraP2 26.3.1", "known_error": "In our tests on 28 metals, its plasma frequencies missed the measured ones by 13% in the median and were mostly too high, most of all in the magnets Fe and FeSn, at 1.7 and 2.6 times the measured."}, "notes": ["BoltzTraP2 interpolated the bands from 1126 irreducible k-points. The sums over the Fermi surface are at 300 K, without spin–orbit coupling, averaged over magnetic domains. The plasma frequency is Drude's, unscreened. All electrons are taken to have one mean free path λ, which isn't calculated. Correlations that make electrons heavier are left out.", "These are the figures of the magnetic order that is given, and can change much with that order.", "The remaining notes are on the crystal's structure and ground state.", "r²SCAN puts the magnetic metals Cr, Fe and Co too low in energy beside many of their compounds, so one that has been made can seem unstable, most of all where that element is among its competing phases.", "r²SCAN can give a metal moments that are too large, or that the real one lacks, and can choose the wrong order."], "caution": "The crystal's structure or ground state is in some doubt; see the notes after the results.", "structure": {"cell": {"a": 11.394, "b": 4.186, "c": 7.342, "beta": 130.44}, "sites": [["La", "4i", 0.4456, 0, 0.7071], ["Co", "4i", 0.1854, 0, 0.0881], ["Al", "4i", 0.1797, 0, 0.7554], ["C", "2a", 0, 0, 0]], "relaxed_in": "r²SCAN", "starting_structure": "a calculated one from the Alexandria database"}, "values": {"plasma_frequency_eV": 1.98, "rms_fermi_velocity_1e5_m_per_s": 2.59, "resistivity_times_mean_free_path_1e-16_ohm_m2": 34.6, "lowest_plasma_frequency_eV": 1.63, "highest_plasma_frequency_eV": 2.15, "resistivity_times_mean_free_path_along_best_axis_1e-16_ohm_m2": 30.0, "resistivity_times_mean_free_path_along_worst_axis_1e-16_ohm_m2": 47.4}, "ground_state": {"method": "r²SCAN", "program": "dft", "energy_above_hull_meV_per_atom": 55, "magnetic_order": "antiferromagnetic"}, "notes_on_the_results": {"notes": ["The plasma frequency is 2.15 eV at 9° from the normal to the bc plane, 2.12 along b and 1.63 at 9° from c, with a root mean square of 1.98. On their own k-mesh, these sums have 0.42 states per eV and atom at the Fermi level.", "The resistivity times λ is 30.0 × 10⁻¹⁶ Ω m² along b, 31.0 at 6° from the normal to the bc plane and 47.4 at 6° from c, with a harmonic mean of 34.6.", "The remaining notes are on the crystal's structure and ground state.", "In its magnetic order, a distortion strains the crystal by up to 0.8% and shifts atoms by up to 0.03 Å, which is averaged out in the structure that is given."]}, "run_times": {"this_property": ["r²SCAN single point with band energies, 6 runs (14 atoms, 336 k-points, spin-polarised): from 42 s (bands at 162 k-points) to 1.7 min (bands at 320 k-points) on 16 vCPUs (AMD EPYC), summing to 8.3 min.", "BoltzTraP2, band interpolation and Boltzmann transport, 3 runs (14 atoms, 14 bands): from 3 s (162 irreducible k-points) to 7 s (1,126 irreducible k-points) on 4 vCPUs (AMD EPYC), summing to 14 s.", "Together these used 2.2 vCPU-hours."]}}